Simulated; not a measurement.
{"formula": "CsRb2TiF7", "space_group": "P4/mbm", "property": "spin–orbit splittings at the band edges", "method": {"name": "r²SCAN with spin–orbit coupling", "program": "dft", "known_error": "In our tests on 11 semiconductors with no atom heavier than tellurium, r²SCAN's split-off energies were typically 5% under the measured ones (in Carrier and Wei, arXiv:cond-mat/0403409), while its gaps are usually too narrow, and its spin splittings have had only one test against measurement (Sakano et al., arXiv:1205.3005)."}, "notes": ["The bands, and so the gap, were made self-consistent with spin–orbit coupling, with no atom moved.", "The crystal has an inversion, which with time reversal keeps every level twofold, so no band's spins are split.", "The remaining notes are on the crystal's structure and ground state.", "The gap of a halide in r²SCAN is typically 25 to 35% too narrow, by our tests."], "values": {"r²SCAN_gap_without_the_coupling_eV": 3.45, "r²SCAN_gap_with_the_coupling_eV": 3.44, "valence_top_at": "Γ", "conduction_bottom_at": "Γ", "valence_spin_splitting_meV": 0, "valence_spin_splitting_coefficient_α_eV_Å": 0, "conduction_spin_splitting_meV": 0, "conduction_spin_splitting_coefficient_α_eV_Å": 0}, "structure": {"cell": {"a": 8.208, "c": 5.976}, "sites": [["Cs", "2a", 0, 0, 0], ["Rb", "4h", 0.1911, 0.6911, 0.5], ["Ti", "2d", 0, 0.5, 0], ["F", "2b", 0, 0, 0.5], ["F", "4g", 0.1608, 0.6608, 0], ["F", "8k", 0.388, 0.888, 0.2259]], "relaxed_in": "r²SCAN", "starting_structure": "a guess, made by putting other elements into another crystal's structure, and relaxing or resizing it with learned potentials"}, "ground_state": {"method": "r²SCAN", "program": "dft", "energy_above_hull_meV_per_atom": 0, "magnetic_order": "none"}, "notes_on_the_results": {"notes": ["Without the coupling, neither edge is a threefold level that lies clear of the other bands, so no split-off energy is given."]}, "run_times": {"this_property": ["r²SCAN+SOC single point with band energies (22 atoms, 24 k-points, with a search for the band edges over many further k-points): 24 s on 16 vCPUs (Intel Xeon)."]}}